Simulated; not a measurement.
{"formula": "LiBH4", "space_group": "Pnma", "property": "relaxed structure and ground state", "method": {"name": "PBE", "program": "dft", "in_general": "The crystal is relaxed with density functional theory in a plane-wave PAW code, using PBE, a GGA functional, with spin. DFT starts from a learned potential's guess (PET-MAD or PET-OMat) where that lies near the starting structure, and from the starting structure too where the guess goes far. A few collinear magnetic orders are tried wherever a moment survives, and the relaxation keeps the starting symmetry unless such an order lowers it. All this is at 0 K, for perfectly ordered crystals, without zero-point energy, spin–orbit coupling, a Hubbard U or long-range dispersion forces."}, "structure": {"cell": {"a": 7.507, "b": 4.391, "c": 6.495}, "sites": [["Li", "4c", 0.154, 0.25, 0.1113], ["B", "4c", 0.3211, 0.25, 0.4138], ["H", "4c", 0.4136, 0.25, 0.2578], ["H", "4c", 0.4129, 0.25, 0.5694], ["H", "8d", 0.2242, 0.0254, 0.4105]], "relaxed_in": "PBE", "starting_structure": "a calculated one from the Materials Project", "before_relaxation": {"space_group": "Pnma", "cell": {"a": 6.951, "b": 4.338, "c": 6.62}, "sites": [["Li", "4c", 0.1598, 0.25, 0.1091], ["B", "4c", 0.3035, 0.25, 0.4283], ["H", "4c", 0.3998, 0.25, 0.2741], ["H", "4c", 0.4082, 0.25, 0.5756], ["H", "8d", 0.199, 0.0253, 0.4274]]}}, "values": {"volume_Å3_per_atom": 8.92, "density_g_per_cm3": 0.68, "formation_energy_eV_per_atom": -0.338, "band_gap_eV": 6.97, "least_direct_gap_eV": 6.97, "magnetic_order": "none"}, "notes_on_the_results": {"notes": ["Relaxed LiBH₄: space group Pnma, 24 atoms in the primitive cell, 8.92 Å³ per atom, 0.68 g/cm³", "Neighbours: Li has 9 H at 2.00 to 2.27 Å. B has 4 H (1 at 1.22 and 3 at 1.23 Å). H1 has 1 B at 1.23 Å and 2 Li at 2.00 and 2.17 Å. H2 has 1 B at 1.22 Å and 3 Li (1 at 2.16 and 2 at 2.27 Å). H3 has 1 B at 1.23 Å and 2 Li at 2.00 and 2.24 Å. The shortest Li–B distance is 2.33 Å and Li–Li 3.50 Å.", "Formation energy: −0.338 eV per atom, from bcc Li (space group Im-3m), α-rhombohedral B (space group R-3m) and H₂ molecules.", "Magnetism: no moments survive from a start with parallel spins.", "Band gap (PBE): 6.97 eV, direct, at Γ."]}, "run_times": {"this_calculation": ["PBE single point, 2 runs (24 atoms): 6 s (200 k-points) and 7 s (48 k-points, spin-polarised) on 4 vCPUs.", "PBE relaxation (24 atoms, 48 k-points, 8 steps): 8 s on 4 vCPUs (AMD EPYC).", "PBE single point with band energies (24 atoms, 54 k-points, bands at 78 k-points): 3 s on 16 vCPUs (AMD EPYC).", "PBE single point with band energies (24 atoms, 54 k-points, bands at 4 k-points): 4 s on 4 vCPUs (AMD EPYC).", "Together these used 2.5 vCPU-minutes."]}}